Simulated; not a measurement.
{"formula": "La2MgAu4Sn", "space_group": "P-3m1", "property": "Mössbauer parameters", "of": {"nucleus": "119Sn"}, "method": {"name": "r²SCAN", "program": "dft", "known_error": "In our tests its isomer shifts missed 27 measured ones by 0.12 mm/s on average, and its splittings were typically a quarter off, and too large for tin(II)."}, "notes": ["The parameters are for atoms at rest. Velocities are for the γ ray of 23.87 keV. The splitting has the sign of eQVzz, for the excited level's tabulated quadrupole moment Q of −132 mb (Stone, IAEA, INDC(NDS)-0833, 2021).", "The isomer shift is against CaSnO₃ or SnO₂, from the density at the nucleus by a straight line that is fitted to the measured shifts of 27 sites. How well it ranks similar crystals hasn't been tested.", "Spin–orbit coupling is left out, which can move the gradients at and beside Au and Sn. In our tests it moved some heavy elements' by next to nothing, and Bi's in Bi₂Se₃ by over half."], "values": {"sites": {"Sn": {"isomer_shift_mm_per_s": 1.92, "quadrupole_splitting_mm_per_s": 0.72, "Vzz_1e21_V_per_m2": -8.69, "asymmetry": 0, "Vzz_axis": "along c"}}}, "structure": {"cell": {"a": 4.799, "c": 9.536}, "sites": [["La", "2d", "1/3", "2/3", 0.2567], ["Mg", "1a", 0, 0, 0], ["Au", "2d", "1/3", "2/3", 0.6096], ["Au", "2d", "1/3", "2/3", 0.9285], ["Sn", "1b", 0, 0, 0.5]], "relaxed_in": "r²SCAN", "starting_structure": "a calculated one from the Open Quantum Materials Database"}, "ground_state": {"method": "r²SCAN", "program": "dft", "energy_above_hull_meV_per_atom": 62, "magnetic_order": "none"}, "notes_on_the_results": {"notes": ["By Löwdin's projections, Sn's valence shell holds 1.54 s and 3.13 p electrons, of which the p orbital along the axis of Vzz holds 1.11 electrons, and the two across it 1.01 each on average. These counts move charge from anions to cations, so they compare only between sites with like neighbours, and to about 0.03 electron. In our tests an imbalance of under 0.2 electron followed the gradient poorly. In a few test crystals an s electron was worth about +3.6 mm/s of shift, and a p electron −0.4."]}, "run_times": {"this_property": ["r²SCAN single point with electric field gradients, 2 runs (8 atoms): 11 s (1,125 k-points) and 19 s (2,601 k-points) on 16 vCPUs (AMD EPYC).", "r²SCAN single point (8 atoms, 576 k-points): 29 s on 4 vCPUs (AMD EPYC).", "Together these used 9.9 vCPU-minutes."]}}